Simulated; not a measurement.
{"formula": "Mg3Rh2Pt", "space_group": "P4/mmm", "property": "Bader charges", "method": {"name": "r²SCAN, with Bader's analysis of the density", "program": "our DFT code", "known_error": "In our tests on over 100 crystals, our DFT code's and VASP's mean charges of an element differed by 0.01 e in the median, and by about 0.3 e at most, in perchlorates, where our DFT code's match a calculation with all the electrons."}, "notes": ["A Bader charge is not an oxidation state: in a salt it's usually smaller, and in an alloy it also counts how the atoms share the space.", "Our own script averages the atoms' charges, and gives any maximum of the density on a bond between two like atoms of a non-metal or metalloid to those atoms.", "Electrons between the atoms, as in an electride, count as an atom's unless the density has a maximum there.", "The values leave out spin–orbit coupling."], "values": {"mean_charges_e": {"Mg": 1.6, "Rh": -1.58, "Pt": -1.63}, "mean_basin_volumes_Å3": {"Mg": 5.1, "Rh": 24.2, "Pt": 25.8}}, "structure": {"cell": {"a": 3.105, "c": 9.286}, "sites": [["Mg", "1a", 0, 0, 0], ["Mg", "2g", 0, 0, 0.3273], ["Rh", "2h", 0.5, 0.5, 0.1647], ["Pt", "1d", 0.5, 0.5, 0.5]], "relaxed_in": "r²SCAN", "starting_structure": "a calculated one from the Alexandria database"}, "ground_state": {"method": "r²SCAN", "program": "our DFT code", "energy_above_hull_meV_per_atom": 20, "magnetic_order": "none"}, "notes_on_the_results": {"notes": ["The remaining notes are on the crystal's structure and ground state.", "The crystal lies 20 meV per atom above another structure of this formula, one built by analogy with a form of Rh₂PtZn₃, in space group P-3m1."]}, "run_times": {"this_property": ["Our DFT code, r²SCAN single point with Bader charges (6 atoms, 968 k-points): 25 s on 4 vCPUs (Intel Xeon)."]}}